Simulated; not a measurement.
{"formula": "TiNb", "space_group": "Pmma", "property": "orbital make-up of the electronic states", "method": {"name": "r²SCAN, with Löwdin's projections of the states", "program": "our DFT code", "known_error": "In our tests on 61 crystals, our DFT code and VASP agreed within 0.05 eV on a centre and 1 point on a share nine times in ten, but another choice of orbitals often changes a share by 10 to 60% of itself, and typically moves a centre by 0.1 eV, or by 0.3 for an early metal's d and 0.7 for a metal's p."}, "notes": ["Our DFT code projects the states on free atoms' orbitals, made orthogonal by Löwdin's method, and our own script averages over energy, so counts and shares are approximate.", "A shell's centre is the mean energy of the middle 80% of its filled states, over all its element's atoms, and its marks are the means around their 10% and 90% points. Its count includes its share of the bonds, so a formally empty shell has one too.", "Energies are from the Fermi level, and states are counted down to −17 eV. A shell may have gaps between its marks, so its centre is a mean and needn't be a level. Weight in a distant band can pull a mark far out, and the centre too.", "Densities of states are of both spins, and are converged to about 5%, except beside narrow peaks and in dips. Those at the Fermi level are averaged over about 0.1 eV, so beside a steep edge they take in its tail.", "The rest of the states lies in shells that aren't named, such as most elements' outer s, or in no orbital, as between the atoms. Most metals' empty p shells aren't projected on, so their neighbours' counts and shares take in part of that weight.", "The remaining notes are on the crystal's structure and ground state.", "r²SCAN can give a metal moments that are too large, or that the real one lacks, and can choose the wrong order."], "caution": "The crystal's structure or ground state is in some doubt; see the notes after the results.", "values": {"filled_shells": {"Ti 3d": {"electrons_per_atom": 2.8, "centre_eV": -1.19, "lower_mark_eV": -2.7, "upper_mark_eV": -0.2}, "Nb 4d": {"electrons_per_atom": 4.4, "centre_eV": -1.6, "lower_mark_eV": -3.0, "upper_mark_eV": -0.4}}, "states_at_the_fermi_level_per_eV_per_atom": 1.42, "mean_states_per_eV_per_atom_in_ranges_from_the_fermi_level": {"−1.5 to 0 eV": 1.51, "−0.3 to 0 eV": 1.43, "0 to 0.3 eV": 1.34, "0 to 1.5 eV": 0.93}, "shares_at_the_fermi_level_percent": {"Ti 3d": 47, "Nb 4d": 38, "the rest": 15}, "states_at_the_fermi_level_per_eV_per_atom_of_its_element": {"Ti 3d": 1.32, "Nb 4d": 1.08}}, "structure": {"cell": {"a": 4.731, "b": 4.615, "c": 9.741}, "sites": [["Ti", "2e", 0.25, 0, 0.084], ["Ti", "2e", 0.25, 0, 0.4094], ["Ti", "2f", 0.25, 0.5, 0.5853], ["Nb", "2e", 0.25, 0, 0.756], ["Nb", "2f", 0.25, 0.5, 0.2538], ["Nb", "2f", 0.25, 0.5, 0.9112]], "relaxed_in": "r²SCAN", "starting_structure": "a calculated one from the Open Quantum Materials Database"}, "ground_state": {"method": "r²SCAN", "program": "our DFT code", "energy_above_hull_meV_per_atom": 53, "magnetic_order": "antiferromagnetic"}, "notes_on_the_results": {"notes": ["Within 1.5 eV of the Fermi level the density of states, per eV and atom and averaged over about 0.1 eV, is highest (1.84) at −1.15 eV. It stays above half of that from −1.43 to +0.88 eV. Within 1.5 eV of the Fermi level it is lowest (0.40) at +1.30 eV.", "The remaining notes are on the crystal's structure and ground state.", "Another structure of this formula, one from OQMD in space group P2_1/m, lies 13 meV per atom below the crystal."]}, "run_times": {"this_property": ["Our DFT code, r²SCAN single point with density of states (24 atoms, 192 k-points, 784-point k-mesh for the density of states, spin-polarised): 6.8 min on 16 vCPUs (Intel Xeon)."]}}